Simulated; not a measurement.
{"material": "amorphous Al₀.₈Ca₀.₂O₀.₈₅N₀.₃₇ on 4H-SiC", "family": "amorphous insulators on GaN and silicon carbide", "design": {"channel": "4H-SiC", "host": "Al", "guest": "Ca", "share": 0.2, "nitrogen": 0.3}, "what": "one periodic stack of amorphous Al₀.₈Ca₀.₂O₀.₈₅N₀.₃₇ and 4H-SiC(0001), with two interfaces", "formula": "Al43Ca11C120H24N23O53Si120", "method": "Quenched from the melt with the learned potential PET-MAD, and partly relaxed in r²SCAN with the channel's inner planes held. The barriers use this stack's line-up, HSE06 edges for the channel, and dielectric-dependent PBE0 edges for the vibrating glass. The channel is two mirrored halves, whose backs are capped with hydrogen and face each other across a gap.", "check_against_measurements": {"summary": "Barriers for holes were compared with 18 photoemission values from three groups, mostly of simple oxides on GaN. A change of insulator within one group's values was 0.63 eV off, against 1.03 eV for predicting no change, but among the metal oxides alone it was hardly better than predicting no change. Barriers for electrons failed the same check (1.6 eV off, no better than no change), and oxynitrides, the interface's own dipole and the other properties are unchecked.", "properties": {"barrier for holes": {"bar": "missed, with an error in a change of 0.63 eV, where 0.5 was allowed and predicting no change gives 1.03", "least_change_taken_as_resolved": "0.65 eV"}}, "failed": {"barrier for electrons": "an error in a change of 1.63 eV, against a bar of 0.50 and 1.60 for predicting no change"}}, "known_limit": "Against 12 measured cases on GaN and SiC, ten of this method's conduction edges were within about 0.8 eV, as often high as low. MgO's was about 3 eV too low, and that of an oxide of Al and Ti 1.5 eV too high. So a change in the barrier for electrons between insulators was no better than predicting none.", "caveats": ["By our own rule, a cell is partly crystallised if its cations' strongest Bragg peak is over half a perfect crystal's. Glassy ones have 0.15 to 0.4 of it, and some lie between.", "The hybrid's gaps of these glasses can miss those of real films by about 2 eV either way. Silica's is 9.9 eV against a measured 8.9 (Afanas'ev and Stesmans, 2000), and MgO's barriers on GaN are 2.3 eV for holes and 0.1 for electrons, against a measured 1.2 and 2.8 (Supardan and colleagues, 2019)."], "against_photoemission": "This very pair wasn't compared. In the check's Al₂O₃ on 4H-SiC, the insulator's conduction edge over the channel's valence edge is 0.82 eV below one group's measured value, and the barrier for holes is 0.71 eV above one group's measured value. Nitrogen moves the valence edge, and this design may miss by another amount.", "quench_ps": 13.8, "partly_crystallised": false, "strongest_bragg_peak_of_the_cations": 0.317, "barriers_ev": {"electrons": 0.987, "holes": 0.88}, "r2scan_gap_at_one_k_point_ev": 2.268, "largest_force_left_ev_angstrom": 0.046, "structure_from_learned_potential": {"lattice_angstrom": [[9.228, 5.328, 0.0], [-9.228, 5.328, 0.0], [0.0, 0.0, 46.191]], "sites_fractional": [["Si", 0.998, 0.4981, 0.5934], ["Si", 0.1671, 0.8332, 0.5933], ["Si", 0.0011, 0.001, 0.5922], ["Si", 0.1631, 0.3319, 0.5929], ["Si", 0.3334, 0.6672, 0.5939], ["Si", 0.3352, 0.1687, 0.5946], ["Si", 0.5003, 0.5005, 0.5925], ["Si", 0.6669, 0.834, 0.5938], ["Si", 0.4977, 0.0004, 0.5951], ["Si", 0.6645, 0.3339, 0.5935], ["Si", 0.8302, 0.6673, 0.5931], ["Si", 0.8329, 0.1677, 0.5921], ["C", 0.1664, 0.6665, 0.5803], ["C", 0.332, 0.0002, 0.5803], ["C", 0.1664, 0.1666, 0.5798], ["C", 0.3318, 0.4994, 0.5799], ["C", 0.5002, 0.8341, 0.5806], ["C", 0.4997, 0.3338, 0.5792], ["C", 0.6662, 0.6677, 0.5794], ["C", 0.8333, 0.9997, 0.58], ["C", 0.6652, 0.1671, 0.5801], ["C", 0.8321, 0.5017, 0.5805], ["C", 0.9986, 0.8326, 0.58], ["C", 0.9993, 0.3332, 0.5787], ["Si", 0.167, 0.6667, 0.539], ["Si", 0.3333, 0.0002, 0.5393], ["Si", 0.1668, 0.1668, 0.5388], ["Si", 0.3328, 0.4998, 0.5388], ["Si", 0.4999, 0.8335, 0.5393], ["Si", 0.4997, 0.333, 0.5387], ["Si", 0.6665, 0.6667, 0.5385], ["Si", 0.8332, 0.9999, 0.5387], ["Si", 0.6659, 0.1667, 0.5391], ["Si", 0.8328, 0.5002, 0.539], ["Si", 0.9998, 0.8331, 0.5387], ["Si", 0.0001, 0.3334, 0.5384], ["C", 0.1667, 0.5, 0.5253], ["C", 0.3333, 0.8333, 0.5253], ["C", 0.1667, 1.0, 0.5253], ["C", 0.3333, 0.3333, 0.5253], ["C", 0.5, 0.6667, 0.5253], ["C", 0.5, 0.1667, 0.5253], ["C", 0.6667, 0.5, 0.5253], ["C", 0.8333, 0.8333, 0.5253], ["C", 0.6667, 1.0, 0.5253], ["C", 0.8333, 0.3333, 0.5253], ["C", 0.0, 0.6667, 0.5253], ["C", 0.0, 0.1667, 0.5253], ["Si", 0.1667, 0.5, 0.4843], ["Si", 0.3333, 0.8333, 0.4843], ["Si", 0.1667, 1.0, 0.4843], ["Si", 0.3333, 0.3333, 0.4843], ["Si", 0.5, 0.6667, 0.4843], ["Si", 0.5, 0.1667, 0.4843], ["Si", 0.6667, 0.5, 0.4843], ["Si", 0.8333, 0.8333, 0.4843], ["Si", 0.6667, 1.0, 0.4843], ["Si", 0.8333, 0.3333, 0.4843], ["Si", 0.0, 0.6667, 0.4843], ["Si", 0.0, 0.1667, 0.4843], ["C", 0.1667, 0.6667, 0.4706], ["C", 0.3333, 0.0, 0.4706], ["C", 0.1667, 0.1667, 0.4706], ["C", 0.3333, 0.5, 0.4706], ["C", 0.5, 0.8333, 0.4706], ["C", 0.5, 0.3333, 0.4706], ["C", 0.6667, 0.6667, 0.4706], ["C", 0.8333, 0.0, 0.4706], ["C", 0.6667, 0.1667, 0.4706], ["C", 0.8333, 0.5, 0.4706], ["C", 0.0, 0.8333, 0.4706], ["C", 0.0, 0.3333, 0.4706], ["Si", 0.1667, 0.6667, 0.4297], ["Si", 0.3333, 0.0, 0.4297], ["Si", 0.1667, 0.1667, 0.4297], ["Si", 0.3333, 0.5, 0.4297], ["Si", 0.5, 0.8333, 0.4297], ["Si", 0.5, 0.3333, 0.4297], ["Si", 0.6667, 0.6667, 0.4297], ["Si", 0.8333, 0.0, 0.4297], ["Si", 0.6667, 0.1667, 0.4297], ["Si", 0.8333, 0.5, 0.4297], ["Si", 0.0, 0.8333, 0.4297], ["Si", 0.0, 0.3333, 0.4297], ["C", 1.0, 0.5, 0.4162], ["C", 0.1667, 0.8333, 0.4162], ["C", 0.0, 0.0, 0.4162], ["C", 0.1667, 0.3333, 0.4162], ["C", 0.3333, 0.6667, 0.4162], ["C", 0.3333, 0.1667, 0.4162], ["C", 0.5, 0.5, 0.4162], ["C", 0.6667, 0.8333, 0.4162], ["C", 0.5, 1.0, 0.4162], ["C", 0.6667, 0.3333, 0.4162], ["C", 0.8333, 0.6667, 0.4162], ["C", 0.8333, 0.1667, 0.4162], ["Si", 1.0, 0.5, 0.3752], ["Si", 0.1667, 0.8333, 0.3752], ["Si", 0.0, 0.0, 0.3752], ["Si", 0.1667, 0.3333, 0.3752], ["Si", 0.3333, 0.6667, 0.3752], ["Si", 0.3333, 0.1667, 0.3752], ["Si", 0.5, 0.5, 0.3752], ["Si", 0.6667, 0.8333, 0.3752], ["Si", 0.5, 1.0, 0.3752], ["Si", 0.6667, 0.3333, 0.3752], ["Si", 0.8333, 0.6667, 0.3752], ["Si", 0.8333, 0.1667, 0.3752], ["C", 0.1667, 0.6667, 0.3616], ["C", 0.3333, 0.0, 0.3616], ["C", 0.1667, 0.1667, 0.3616], ["C", 0.3333, 0.5, 0.3616], ["C", 0.5, 0.8333, 0.3616], ["C", 0.5, 0.3333, 0.3616], ["C", 0.6667, 0.6667, 0.3616], ["C", 0.8333, 0.0, 0.3616], ["C", 0.6667, 0.1667, 0.3616], ["C", 0.8333, 0.5, 0.3616], ["C", 0.0, 0.8333, 0.3616], ["C", 0.0, 0.3333, 0.3616], ["H", 0.1667, 0.6667, 0.3384], ["H", 0.3333, 0.0, 0.3384], ["H", 0.1667, 0.1667, 0.3384], ["H", 0.3333, 0.5, 0.3384], ["H", 0.5, 0.8333, 0.3384], ["H", 0.5, 0.3333, 0.3384], ["H", 0.6667, 0.6667, 0.3384], ["H", 0.8333, 0.0, 0.3384], ["H", 0.6667, 0.1667, 0.3384], ["H", 0.8333, 0.5, 0.3384], ["H", 0.0, 0.8333, 0.3384], ["H", 0.0, 0.3333, 0.3384], ["Si", 0.9982, 0.4988, 0.9975], ["Si", 0.1709, 0.8405, 0.9977], ["Si", 0.0011, 0.009, 0.9983], ["Si", 0.1732, 0.3444, 0.9997], ["Si", 0.3421, 0.672, 0.9986], ["Si", 0.3425, 0.1708, 0.9993], ["Si", 0.4998, 0.5003, 0.0021], ["Si", 0.6715, 0.8325, 0.0029], ["Si", 0.5044, 0.0008, 0.9982], ["Si", 0.6693, 0.3398, 0.0018], ["Si", 0.8393, 0.6751, 0.0021], ["Si", 0.8303, 0.1658, 0.0014], ["C", 0.1687, 0.6679, 0.0102], ["C", 0.3384, 0.0021, 0.0127], ["C", 0.173, 0.1737, 0.0114], ["C", 0.3365, 0.5063, 0.0146], ["C", 0.5042, 0.8369, 0.0135], ["C", 0.5019, 0.3349, 0.0149], ["C", 0.6696, 0.6661, 0.0154], ["C", 0.8355, 0.0032, 0.0146], ["C", 0.6663, 0.1697, 0.0135], ["C", 0.839, 0.5055, 0.0133], ["C", 0.0058, 0.8418, 0.0134], ["C", 0.0006, 0.335, 0.0126], ["Si", 0.1668, 0.6666, 0.0532], ["Si", 0.3342, 0.0002, 0.0539], ["Si", 0.168, 0.1678, 0.0536], ["Si", 0.3335, 0.5013, 0.0549], ["Si", 0.5, 0.834, 0.0545], ["Si", 0.4997, 0.3329, 0.0552], ["Si", 0.6672, 0.6664, 0.0556], ["Si", 0.8341, 0.0006, 0.055], ["Si", 0.6657, 0.1664, 0.0546], ["Si", 0.835, 0.5011, 0.0546], ["Si", 0.0016, 0.8355, 0.0543], ["Si", 0.0004, 0.3341, 0.0542], ["C", 0.1667, 0.5, 0.068], ["C", 0.3333, 0.8333, 0.068], ["C", 0.1667, 1.0, 0.068], ["C", 0.3333, 0.3333, 0.068], ["C", 0.5, 0.6667, 0.068], ["C", 0.5, 0.1667, 0.068], ["C", 0.6667, 0.5, 0.068], ["C", 0.8333, 0.8333, 0.068], ["C", 0.6667, 1.0, 0.068], ["C", 0.8333, 0.3333, 0.068], ["C", 0.0, 0.6667, 0.068], ["C", 0.0, 0.1667, 0.068], ["Si", 0.1667, 0.5, 0.109], ["Si", 0.3333, 0.8333, 0.109], ["Si", 0.1667, 1.0, 0.109], ["Si", 0.3333, 0.3333, 0.109], ["Si", 0.5, 0.6667, 0.109], ["Si", 0.5, 0.1667, 0.109], ["Si", 0.6667, 0.5, 0.109], ["Si", 0.8333, 0.8333, 0.109], ["Si", 0.6667, 1.0, 0.109], ["Si", 0.8333, 0.3333, 0.109], ["Si", 0.0, 0.6667, 0.109], ["Si", 0.0, 0.1667, 0.109], ["C", 0.1667, 0.6667, 0.1227], ["C", 0.3333, 0.0, 0.1227], ["C", 0.1667, 0.1667, 0.1227], ["C", 0.3333, 0.5, 0.1227], ["C", 0.5, 0.8333, 0.1227], ["C", 0.5, 0.3333, 0.1227], ["C", 0.6667, 0.6667, 0.1227], ["C", 0.8333, 0.0, 0.1227], ["C", 0.6667, 0.1667, 0.1227], ["C", 0.8333, 0.5, 0.1227], ["C", 0.0, 0.8333, 0.1227], ["C", 0.0, 0.3333, 0.1227], ["Si", 0.1667, 0.6667, 0.1635], ["Si", 0.3333, 0.0, 0.1635], ["Si", 0.1667, 0.1667, 0.1635], ["Si", 0.3333, 0.5, 0.1635], ["Si", 0.5, 0.8333, 0.1635], ["Si", 0.5, 0.3333, 0.1635], ["Si", 0.6667, 0.6667, 0.1635], ["Si", 0.8333, 0.0, 0.1635], ["Si", 0.6667, 0.1667, 0.1635], ["Si", 0.8333, 0.5, 0.1635], ["Si", 0.0, 0.8333, 0.1635], ["Si", 0.0, 0.3333, 0.1635], ["C", 1.0, 0.5, 0.177], ["C", 0.1667, 0.8333, 0.177], ["C", 0.0, 0.0, 0.177], ["C", 0.1667, 0.3333, 0.177], ["C", 0.3333, 0.6667, 0.177], ["C", 0.3333, 0.1667, 0.177], ["C", 0.5, 0.5, 0.177], ["C", 0.6667, 0.8333, 0.177], ["C", 0.5, 1.0, 0.177], ["C", 0.6667, 0.3333, 0.177], ["C", 0.8333, 0.6667, 0.177], ["C", 0.8333, 0.1667, 0.177], ["Si", 1.0, 0.5, 0.218], ["Si", 0.1667, 0.8333, 0.218], ["Si", 0.0, 0.0, 0.218], ["Si", 0.1667, 0.3333, 0.218], ["Si", 0.3333, 0.6667, 0.218], ["Si", 0.3333, 0.1667, 0.218], ["Si", 0.5, 0.5, 0.218], ["Si", 0.6667, 0.8333, 0.218], ["Si", 0.5, 1.0, 0.218], ["Si", 0.6667, 0.3333, 0.218], ["Si", 0.8333, 0.6667, 0.218], ["Si", 0.8333, 0.1667, 0.218], ["C", 0.1667, 0.6667, 0.2317], ["C", 0.3333, 0.0, 0.2317], ["C", 0.1667, 0.1667, 0.2317], ["C", 0.3333, 0.5, 0.2317], ["C", 0.5, 0.8333, 0.2317], ["C", 0.5, 0.3333, 0.2317], ["C", 0.6667, 0.6667, 0.2317], ["C", 0.8333, 0.0, 0.2317], ["C", 0.6667, 0.1667, 0.2317], ["C", 0.8333, 0.5, 0.2317], ["C", 0.0, 0.8333, 0.2317], ["C", 0.0, 0.3333, 0.2317], ["H", 0.1667, 0.6667, 0.2549], ["H", 0.3333, 0.0, 0.2549], ["H", 0.1667, 0.1667, 0.2549], ["H", 0.3333, 0.5, 0.2549], ["H", 0.5, 0.8333, 0.2549], ["H", 0.5, 0.3333, 0.2549], ["H", 0.6667, 0.6667, 0.2549], ["H", 0.8333, 0.0, 0.2549], ["H", 0.6667, 0.1667, 0.2549], ["H", 0.8333, 0.5, 0.2549], ["H", 0.0, 0.8333, 0.2549], ["H", 0.0, 0.3333, 0.2549], ["N", 0.2109, 0.7068, 0.8134], ["O", 0.6978, 0.7186, 0.8204], ["Ca", 0.5589, 0.5543, 0.8828], ["Al", 0.2311, 0.8365, 0.7368], ["Al", 0.344, 0.0039, 0.9458], ["Al", 0.548, 0.8285, 0.9428], ["Al", 0.8575, 0.7863, 0.8432], ["O", 0.9599, 0.8304, 0.9131], ["N", 0.3087, 0.0, 0.8171], ["Ca", 0.3288, 0.835, 0.6644], ["Al", 0.6721, 0.1168, 0.9381], ["Al", 0.1289, 0.2935, 0.8957], ["N", 0.8434, 0.9165, 0.7764], ["Al", 0.1365, 0.8223, 0.8272], ["N", 0.3384, 0.1859, 0.6313], ["O", 0.4928, 0.9993, 0.6297], ["O", 0.6889, 0.0877, 0.8642], ["Al", 0.1323, 0.984, 0.7054], ["Al", 0.3511, 0.1842, 0.8241], ["N", 0.9232, 0.4385, 0.7841], ["N", 0.7335, 0.581, 0.7643], ["O", 0.3896, 0.5477, 0.8321], ["N", 0.4962, 0.4944, 0.9655], ["N", 0.6993, 0.9735, 0.9198], ["N", 0.1587, 0.3298, 0.6315], ["Al", 0.8078, 0.9837, 0.7436], ["O", 0.2865, 0.9511, 0.7042], ["O", 0.3847, 0.7235, 0.7075], ["O", 0.1675, 0.1442, 0.891], ["O", 0.606, 0.9656, 0.6812], ["O", 0.368, 0.0493, 0.9087], ["O", 0.5674, 0.7826, 0.866], ["Al", 0.1158, 0.5691, 0.7836], ["N", 0.505, 0.5089, 0.6304], ["Al", 0.2413, 0.5495, 0.7016], ["Al", 0.9916, 0.336, 0.6462], ["N", 0.1715, 0.8625, 0.9609], ["O", 0.3806, 0.9278, 0.761], ["Ca", 0.431, 0.7053, 0.7573], ["Al", 0.048, 0.2049, 0.7069], ["N", 0.5475, 0.877, 0.8046], ["N", 0.0818, 0.8248, 0.865], ["Al", 0.886, 0.0734, 0.9397], ["Al", 0.2894, 0.3891, 0.8102], ["O", 0.0161, 0.9998, 0.6297], ["Al", 0.7941, 0.4437, 0.7596], ["N", 0.9845, 0.0074, 0.9616], ["O", 0.0008, 0.8453, 0.6811], ["O", 0.6713, 0.3552, 0.9664], ["Al", 0.3313, 0.4985, 0.643], ["Al", 0.0432, 0.958, 0.8833], ["Al", 0.0761, 0.4094, 0.9374], ["Ca", 0.663, 0.1708, 0.6595], ["N", 0.4286, 0.4687, 0.7402], ["O", 0.4211, 0.3383, 0.7981], ["O", 0.8436, 0.1735, 0.6275], ["Ca", 0.8501, 0.6789, 0.7164], ["N", 0.5048, 0.989, 0.9595], ["N", 0.9173, 0.2573, 0.6813], ["Ca", 0.0976, 0.0132, 0.7766], ["Al", 0.1751, 0.1699, 0.6457], ["Al", 0.6648, 0.6483, 0.9483], ["O", 0.3716, 0.6795, 0.9626], ["O", 0.7883, 0.6412, 0.8683], ["Al", 0.3535, 0.1925, 0.8933], ["O", 0.7993, 0.1321, 0.7629], ["O", 0.974, 0.4739, 0.9605], ["O", 0.1835, 0.1971, 0.8248], ["Al", 0.9424, 0.683, 0.8892], ["O", 0.1512, 0.826, 0.6291], ["Al", 0.0068, 0.1493, 0.8406], ["O", 0.5321, 0.3717, 0.6827], ["Al", 0.8007, 0.7352, 0.7876], ["Al", 0.3649, 0.5248, 0.9409], ["Al", 0.7453, 0.9981, 0.7953], ["O", 0.6243, 0.8807, 0.7356], ["O", 0.0784, 0.8685, 0.7385], ["O", 0.9033, 0.0217, 0.712], ["O", 0.7047, 0.2707, 0.9193], ["O", 0.1865, 0.663, 0.7502], ["O", 0.8302, 0.6882, 0.6304], ["Al", 0.4906, 0.4933, 0.7009], ["Al", 0.2298, 0.3586, 0.7483], ["O", 0.6054, 0.2976, 0.7579], ["Al", 0.6578, 0.6725, 0.6482], ["O", 0.8564, 0.464, 0.7223], ["O", 0.1515, 0.1696, 0.7395], ["O", 0.0694, 0.3155, 0.8603], ["O", 0.4244, 0.3476, 0.9137], ["Al", 0.5416, 0.4225, 0.7647], ["N", 0.9704, 0.2378, 0.9181], ["N", 0.1168, 0.3891, 0.7228], ["O", 0.966, 0.7961, 0.8111], ["O", 0.1109, 0.5715, 0.6832], ["O", 0.9881, 0.4782, 0.628], ["O", 0.1867, 0.3854, 0.9648], ["O", 0.6514, 0.3361, 0.629], ["O", 0.6915, 0.5221, 0.9263], ["Al", 0.5027, 0.342, 0.6459], ["O", 0.4328, 0.2273, 0.8588], ["O", 0.9394, 0.5331, 0.9054], ["O", 0.3368, 0.4822, 0.6803], ["N", 0.6386, 0.6864, 0.6873], ["O", 0.8934, 0.1538, 0.8134], ["O", 0.334, 0.6557, 0.6297], ["O", 0.6809, 0.829, 0.6292], ["Al", 0.3743, 0.8864, 0.7987], ["Ca", 0.4617, 0.0201, 0.8622], ["Al", 0.9494, 0.2867, 0.7839], ["Al", 0.0042, 0.8559, 0.9499], ["Al", 0.0033, 0.8281, 0.6446], ["Ca", 0.5771, 0.0951, 0.7384], ["O", 0.8106, 0.1508, 0.9659], ["Al", 0.8095, 0.4489, 0.9348], ["Al", 0.543, 0.7348, 0.8289], ["O", 0.1427, 0.1385, 0.6828], ["Ca", 0.8269, 0.0062, 0.6652], ["Ca", 0.2224, 0.5732, 0.8587], ["O", 0.3789, 0.1781, 0.9632], ["O", 0.8425, 0.6938, 0.9659], ["N", 0.2344, 0.4827, 0.9105], ["O", 0.6692, 0.81, 0.9676], ["Al", 0.5222, 0.3581, 0.9455], ["Al", 0.5719, 0.811, 0.7003], ["N", 0.1666, 0.4006, 0.7843], ["Al", 0.7158, 0.9517, 0.8789], ["Al", 0.9756, 0.4221, 0.7047], ["O", 0.5392, 0.67, 0.9239], ["N", 0.8997, 0.9694, 0.8612], ["Ca", 0.847, 0.2996, 0.8807]]}, "structure_after_r2scan": {"lattice_angstrom": [[9.228, 5.328, 0.0], [-9.228, 5.328, 0.0], [0.0, 0.0, 46.191]], "sites_fractional": [["Si", 0.9951, 0.4961, 0.5934], ["Si", 0.1662, 0.8319, 0.5935], ["Si", 0.9993, 0.9991, 0.5923], ["Si", 0.1598, 0.3308, 0.5932], ["Si", 0.3324, 0.6662, 0.5939], ["Si", 0.3329, 0.1671, 0.5945], ["Si", 0.5001, 0.4992, 0.5921], ["Si", 0.6655, 0.8324, 0.5937], ["Si", 0.4973, 0.9999, 0.5947], ["Si", 0.6637, 0.3324, 0.5932], ["Si", 0.8304, 0.6665, 0.593], ["Si", 0.8325, 0.168, 0.593], ["C", 0.1652, 0.6652, 0.5805], ["C", 0.3309, 0.9992, 0.5802], ["C", 0.1644, 0.1656, 0.5799], ["C", 0.3308, 0.4982, 0.58], ["C", 0.4991, 0.833, 0.5806], ["C", 0.4984, 0.3323, 0.579], ["C", 0.6659, 0.6669, 0.5793], ["C", 0.8322, 0.9991, 0.5803], ["C", 0.665, 0.1663, 0.58], ["C", 0.8307, 0.5009, 0.5802], ["C", 0.9983, 0.8318, 0.58], ["C", 0.9977, 0.3325, 0.5786], ["Si", 0.1668, 0.6665, 0.5392], ["Si", 0.333, 1.0, 0.5393], ["Si", 0.1663, 0.1666, 0.5389], ["Si", 0.3325, 0.4995, 0.5389], ["Si", 0.4997, 0.8333, 0.5393], ["Si", 0.4995, 0.3327, 0.5387], ["Si", 0.6666, 0.6665, 0.5386], ["Si", 0.8331, 0.9999, 0.539], ["Si", 0.6661, 0.1665, 0.5391], ["Si", 0.8326, 0.5001, 0.539], ["Si", 0.9997, 0.8329, 0.5387], ["Si", 0.9998, 0.3331, 0.5385], ["C", 0.1667, 0.5, 0.5253], ["C", 0.3333, 0.8333, 0.5253], ["C", 0.1667, 1.0, 0.5253], ["C", 0.3333, 0.3333, 0.5253], ["C", 0.5, 0.6667, 0.5253], ["C", 0.5, 0.1667, 0.5253], ["C", 0.6667, 0.5, 0.5253], ["C", 0.8333, 0.8333, 0.5253], ["C", 0.6667, 1.0, 0.5253], ["C", 0.8333, 0.3333, 0.5253], ["C", 0.0, 0.6667, 0.5253], ["C", 0.0, 0.1667, 0.5253], ["Si", 0.1667, 0.5, 0.4843], ["Si", 0.3333, 0.8333, 0.4843], ["Si", 0.1667, 1.0, 0.4843], ["Si", 0.3333, 0.3333, 0.4843], ["Si", 0.5, 0.6667, 0.4843], ["Si", 0.5, 0.1667, 0.4843], ["Si", 0.6667, 0.5, 0.4843], ["Si", 0.8333, 0.8333, 0.4843], ["Si", 0.6667, 1.0, 0.4843], ["Si", 0.8333, 0.3333, 0.4843], ["Si", 0.0, 0.6667, 0.4843], ["Si", 0.0, 0.1667, 0.4843], ["C", 0.1667, 0.6667, 0.4706], ["C", 0.3333, 0.0, 0.4706], ["C", 0.1667, 0.1667, 0.4706], ["C", 0.3333, 0.5, 0.4706], ["C", 0.5, 0.8333, 0.4706], ["C", 0.5, 0.3333, 0.4706], ["C", 0.6667, 0.6667, 0.4706], ["C", 0.8333, 0.0, 0.4706], ["C", 0.6667, 0.1667, 0.4706], ["C", 0.8333, 0.5, 0.4706], ["C", 0.0, 0.8333, 0.4706], ["C", 0.0, 0.3333, 0.4706], ["Si", 0.1667, 0.6667, 0.4297], ["Si", 0.3333, 0.0, 0.4297], ["Si", 0.1667, 0.1667, 0.4297], ["Si", 0.3333, 0.5, 0.4297], ["Si", 0.5, 0.8333, 0.4297], ["Si", 0.5, 0.3333, 0.4297], ["Si", 0.6667, 0.6667, 0.4297], ["Si", 0.8333, 0.0, 0.4297], ["Si", 0.6667, 0.1667, 0.4297], ["Si", 0.8333, 0.5, 0.4297], ["Si", 0.0, 0.8333, 0.4297], ["Si", 0.0, 0.3333, 0.4297], ["C", 1.0, 0.5, 0.4162], ["C", 0.1667, 0.8333, 0.4162], ["C", 0.0, 0.0, 0.4162], ["C", 0.1667, 0.3333, 0.4162], ["C", 0.3333, 0.6667, 0.4162], ["C", 0.3333, 0.1667, 0.4162], ["C", 0.5, 0.5, 0.4162], ["C", 0.6667, 0.8333, 0.4162], ["C", 0.5, 1.0, 0.4162], ["C", 0.6667, 0.3333, 0.4162], ["C", 0.8333, 0.6667, 0.4162], ["C", 0.8333, 0.1667, 0.4162], ["Si", 1.0, 0.5, 0.3752], ["Si", 0.1667, 0.8333, 0.3752], ["Si", 0.0, 0.0, 0.3752], ["Si", 0.1667, 0.3333, 0.3752], ["Si", 0.3333, 0.6667, 0.3752], ["Si", 0.3333, 0.1667, 0.3752], ["Si", 0.5, 0.5, 0.3752], ["Si", 0.6667, 0.8333, 0.3752], ["Si", 0.5, 1.0, 0.3752], ["Si", 0.6667, 0.3333, 0.3752], ["Si", 0.8333, 0.6667, 0.3752], ["Si", 0.8333, 0.1667, 0.3752], ["C", 0.1667, 0.6667, 0.3616], ["C", 0.3333, 0.0, 0.3616], ["C", 0.1667, 0.1667, 0.3616], ["C", 0.3333, 0.5, 0.3616], ["C", 0.5, 0.8333, 0.3616], ["C", 0.5, 0.3333, 0.3616], ["C", 0.6667, 0.6667, 0.3616], ["C", 0.8333, 0.0, 0.3616], ["C", 0.6667, 0.1667, 0.3616], ["C", 0.8333, 0.5, 0.3616], ["C", 0.0, 0.8333, 0.3616], ["C", 0.0, 0.3333, 0.3616], ["H", 0.1667, 0.6667, 0.3384], ["H", 0.3333, 0.0, 0.3384], ["H", 0.1667, 0.1667, 0.3384], ["H", 0.3333, 0.5, 0.3384], ["H", 0.5, 0.8333, 0.3384], ["H", 0.5, 0.3333, 0.3384], ["H", 0.6667, 0.6667, 0.3384], ["H", 0.8333, 0.0, 0.3384], ["H", 0.6667, 0.1667, 0.3384], ["H", 0.8333, 0.5, 0.3384], ["H", 0.0, 0.8333, 0.3384], ["H", 0.0, 0.3333, 0.3384], ["Si", 0.9963, 0.495, 0.9974], ["Si", 0.1681, 0.837, 0.9977], ["Si", 0.9986, 0.0056, 0.998], ["Si", 0.1708, 0.3411, 0.9997], ["Si", 0.3397, 0.6687, 0.9987], ["Si", 0.3403, 0.1671, 0.9993], ["Si", 0.4971, 0.496, 0.0018], ["Si", 0.6692, 0.8291, 0.0028], ["Si", 0.5024, 0.9973, 0.9982], ["Si", 0.6677, 0.3366, 0.0016], ["Si", 0.8368, 0.6713, 0.0021], ["Si", 0.8282, 0.1626, 0.0011], ["C", 0.1669, 0.665, 0.0102], ["C", 0.3363, 0.999, 0.0128], ["C", 0.1713, 0.1709, 0.0112], ["C", 0.3345, 0.5031, 0.0145], ["C", 0.5024, 0.8338, 0.0136], ["C", 0.5004, 0.3318, 0.0148], ["C", 0.6672, 0.6628, 0.0153], ["C", 0.8332, 0.0002, 0.0145], ["C", 0.6649, 0.1671, 0.0134], ["C", 0.8372, 0.5025, 0.0133], ["C", 0.0033, 0.8385, 0.0135], ["C", 0.9984, 0.3315, 0.0126], ["Si", 0.1664, 0.6659, 0.0531], ["Si", 0.334, 0.9997, 0.0539], ["Si", 0.1677, 0.1673, 0.0535], ["Si", 0.3334, 0.5008, 0.0548], ["Si", 0.4998, 0.8335, 0.0545], ["Si", 0.4995, 0.3325, 0.055], ["Si", 0.6667, 0.6657, 0.0554], ["Si", 0.8337, 0.0, 0.0548], ["Si", 0.6654, 0.166, 0.0545], ["Si", 0.8347, 0.5006, 0.0545], ["Si", 0.0011, 0.8349, 0.0542], ["Si", 0.9998, 0.3333, 0.0541], ["C", 0.1667, 0.5, 0.068], ["C", 0.3333, 0.8333, 0.068], ["C", 0.1667, 1.0, 0.068], ["C", 0.3333, 0.3333, 0.068], ["C", 0.5, 0.6667, 0.068], ["C", 0.5, 0.1667, 0.068], ["C", 0.6667, 0.5, 0.068], ["C", 0.8333, 0.8333, 0.068], ["C", 0.6667, 1.0, 0.068], ["C", 0.8333, 0.3333, 0.068], ["C", 0.0, 0.6667, 0.068], ["C", 0.0, 0.1667, 0.068], ["Si", 0.1667, 0.5, 0.109], ["Si", 0.3333, 0.8333, 0.109], ["Si", 0.1667, 1.0, 0.109], ["Si", 0.3333, 0.3333, 0.109], ["Si", 0.5, 0.6667, 0.109], ["Si", 0.5, 0.1667, 0.109], ["Si", 0.6667, 0.5, 0.109], ["Si", 0.8333, 0.8333, 0.109], ["Si", 0.6667, 1.0, 0.109], ["Si", 0.8333, 0.3333, 0.109], ["Si", 0.0, 0.6667, 0.109], ["Si", 0.0, 0.1667, 0.109], ["C", 0.1667, 0.6667, 0.1227], ["C", 0.3333, 0.0, 0.1227], ["C", 0.1667, 0.1667, 0.1227], ["C", 0.3333, 0.5, 0.1227], ["C", 0.5, 0.8333, 0.1227], ["C", 0.5, 0.3333, 0.1227], ["C", 0.6667, 0.6667, 0.1227], ["C", 0.8333, 0.0, 0.1227], ["C", 0.6667, 0.1667, 0.1227], ["C", 0.8333, 0.5, 0.1227], ["C", 0.0, 0.8333, 0.1227], ["C", 0.0, 0.3333, 0.1227], ["Si", 0.1667, 0.6667, 0.1635], ["Si", 0.3333, 0.0, 0.1635], ["Si", 0.1667, 0.1667, 0.1635], ["Si", 0.3333, 0.5, 0.1635], ["Si", 0.5, 0.8333, 0.1635], ["Si", 0.5, 0.3333, 0.1635], ["Si", 0.6667, 0.6667, 0.1635], ["Si", 0.8333, 0.0, 0.1635], ["Si", 0.6667, 0.1667, 0.1635], ["Si", 0.8333, 0.5, 0.1635], ["Si", 0.0, 0.8333, 0.1635], ["Si", 0.0, 0.3333, 0.1635], ["C", 1.0, 0.5, 0.177], ["C", 0.1667, 0.8333, 0.177], ["C", 0.0, 0.0, 0.177], ["C", 0.1667, 0.3333, 0.177], ["C", 0.3333, 0.6667, 0.177], ["C", 0.3333, 0.1667, 0.177], ["C", 0.5, 0.5, 0.177], ["C", 0.6667, 0.8333, 0.177], ["C", 0.5, 1.0, 0.177], ["C", 0.6667, 0.3333, 0.177], ["C", 0.8333, 0.6667, 0.177], ["C", 0.8333, 0.1667, 0.177], ["Si", 1.0, 0.5, 0.218], ["Si", 0.1667, 0.8333, 0.218], ["Si", 0.0, 0.0, 0.218], ["Si", 0.1667, 0.3333, 0.218], ["Si", 0.3333, 0.6667, 0.218], ["Si", 0.3333, 0.1667, 0.218], ["Si", 0.5, 0.5, 0.218], ["Si", 0.6667, 0.8333, 0.218], ["Si", 0.5, 1.0, 0.218], ["Si", 0.6667, 0.3333, 0.218], ["Si", 0.8333, 0.6667, 0.218], ["Si", 0.8333, 0.1667, 0.218], ["C", 0.1667, 0.6667, 0.2317], ["C", 0.3333, 0.0, 0.2317], ["C", 0.1667, 0.1667, 0.2317], ["C", 0.3333, 0.5, 0.2317], ["C", 0.5, 0.8333, 0.2317], ["C", 0.5, 0.3333, 0.2317], ["C", 0.6667, 0.6667, 0.2317], ["C", 0.8333, 0.0, 0.2317], ["C", 0.6667, 0.1667, 0.2317], ["C", 0.8333, 0.5, 0.2317], ["C", 0.0, 0.8333, 0.2317], ["C", 0.0, 0.3333, 0.2317], ["H", 0.1667, 0.6667, 0.2549], ["H", 0.3333, 0.0, 0.2549], ["H", 0.1667, 0.1667, 0.2549], ["H", 0.3333, 0.5, 0.2549], ["H", 0.5, 0.8333, 0.2549], ["H", 0.5, 0.3333, 0.2549], ["H", 0.6667, 0.6667, 0.2549], ["H", 0.8333, 0.0, 0.2549], ["H", 0.6667, 0.1667, 0.2549], ["H", 0.8333, 0.5, 0.2549], ["H", 0.0, 0.8333, 0.2549], ["H", 0.0, 0.3333, 0.2549], ["N", 0.1998, 0.6877, 0.813], ["O", 0.6899, 0.7032, 0.8207], ["Ca", 0.5541, 0.5436, 0.8833], ["Al", 0.2202, 0.8212, 0.7373], ["Al", 0.3403, 0.9966, 0.9458], ["Al", 0.5441, 0.8222, 0.9429], ["Al", 0.8511, 0.7725, 0.8433], ["O", 0.9548, 0.8205, 0.9131], ["N", 0.2975, 0.9809, 0.8163], ["Ca", 0.3375, 0.8425, 0.6635], ["Al", 0.6667, 0.1089, 0.9378], ["Al", 0.1247, 0.2829, 0.8957], ["N", 0.8282, 0.8949, 0.7754], ["Al", 0.1267, 0.8051, 0.8269], ["N", 0.3336, 0.1837, 0.6313], ["O", 0.493, 0.9998, 0.6294], ["O", 0.683, 0.0756, 0.864], ["Al", 0.1312, 0.9861, 0.7082], ["Al", 0.3408, 0.1654, 0.8232], ["N", 0.9122, 0.4179, 0.7839], ["N", 0.724, 0.5623, 0.7644], ["O", 0.3803, 0.5305, 0.8315], ["N", 0.4918, 0.4872, 0.9651], ["N", 0.6948, 0.9659, 0.9197], ["N", 0.1553, 0.3296, 0.6317], ["Al", 0.792, 0.9649, 0.743], ["O", 0.2842, 0.946, 0.7063], ["O", 0.3684, 0.7033, 0.7054], ["O", 0.1627, 0.1326, 0.891], ["O", 0.5907, 0.9532, 0.6811], ["O", 0.3625, 0.0353, 0.9085], ["O", 0.56, 0.7685, 0.866], ["Al", 0.1042, 0.5499, 0.7829], ["N", 0.5043, 0.5048, 0.63], ["Al", 0.2341, 0.5238, 0.7], ["Al", 0.0, 0.3539, 0.6498], ["N", 0.1675, 0.8585, 0.9611], ["O", 0.3722, 0.9043, 0.761], ["Ca", 0.4164, 0.6867, 0.7564], ["Al", 0.0303, 0.1875, 0.705], ["N", 0.5373, 0.8586, 0.8048], ["N", 0.0712, 0.8117, 0.8644], ["Al", 0.8817, 0.0668, 0.9395], ["Al", 0.2799, 0.3712, 0.8095], ["O", 0.0135, 0.9965, 0.6296], ["Al", 0.7855, 0.4266, 0.7589], ["N", 0.9804, 0.0013, 0.9614], ["O", 0.0047, 0.8416, 0.6821], ["O", 0.6686, 0.3513, 0.9662], ["Al", 0.331, 0.4947, 0.6424], ["Al", 0.0366, 0.9464, 0.8831], ["Al", 0.072, 0.4024, 0.937], ["Ca", 0.6639, 0.1699, 0.6591], ["N", 0.4218, 0.4511, 0.7392], ["O", 0.4101, 0.3185, 0.7971], ["O", 0.8431, 0.1755, 0.6282], ["Ca", 0.8467, 0.6749, 0.7169], ["N", 0.5011, 0.9824, 0.9597], ["N", 0.9011, 0.2367, 0.682], ["Ca", 0.0825, 0.9934, 0.7771], ["Al", 0.17, 0.1684, 0.6454], ["Al", 0.6608, 0.6419, 0.9481], ["O", 0.369, 0.6754, 0.9626], ["O", 0.781, 0.6282, 0.8686], ["Al", 0.3487, 0.178, 0.8927], ["O", 0.7884, 0.1139, 0.7625], ["O", 0.9707, 0.4683, 0.9605], ["O", 0.1746, 0.1801, 0.8246], ["Al", 0.9354, 0.6712, 0.8894], ["O", 0.1507, 0.8252, 0.6293], ["Al", 0.9988, 0.1349, 0.8406], ["O", 0.5335, 0.3618, 0.6822], ["Al", 0.7894, 0.7167, 0.7876], ["Al", 0.3604, 0.5202, 0.9413], ["Al", 0.7345, 0.9794, 0.7949], ["O", 0.6087, 0.8623, 0.7347], ["O", 0.0684, 0.8513, 0.7395], ["O", 0.893, 0.005, 0.712], ["O", 0.6997, 0.2626, 0.919], ["O", 0.1725, 0.6441, 0.7493], ["O", 0.8312, 0.688, 0.6304], ["Al", 0.4894, 0.4809, 0.7003], ["Al", 0.2236, 0.3329, 0.7471], ["O", 0.5972, 0.2801, 0.7559], ["Al", 0.6572, 0.6671, 0.6476], ["O", 0.857, 0.4582, 0.7222], ["O", 0.1539, 0.1429, 0.7374], ["O", 0.0635, 0.3019, 0.8602], ["O", 0.4253, 0.3342, 0.9127], ["Al", 0.533, 0.4037, 0.7638], ["N", 0.9665, 0.2301, 0.9179], ["N", 0.1101, 0.368, 0.7225], ["O", 0.957, 0.7815, 0.8108], ["O", 0.0958, 0.5178, 0.6782], ["O", 0.9788, 0.4756, 0.6276], ["O", 0.1833, 0.3826, 0.9648], ["O", 0.6484, 0.3322, 0.6286], ["O", 0.6895, 0.5169, 0.9262], ["Al", 0.5, 0.3364, 0.6454], ["O", 0.4226, 0.2076, 0.8578], ["O", 0.9355, 0.5222, 0.9052], ["O", 0.336, 0.4654, 0.6794], ["N", 0.6331, 0.6769, 0.6869], ["O", 0.8853, 0.1344, 0.8129], ["O", 0.3335, 0.6532, 0.6298], ["O", 0.676, 0.8229, 0.6291], ["Al", 0.3646, 0.8672, 0.7987], ["Ca", 0.4548, 0.0043, 0.8614], ["Al", 0.9391, 0.2662, 0.7834], ["Al", 0.0001, 0.8498, 0.9497], ["Al", 0.0042, 0.8278, 0.6455], ["Ca", 0.5548, 0.0727, 0.7354], ["O", 0.8059, 0.1442, 0.9657], ["Al", 0.8049, 0.4402, 0.9346], ["Al", 0.5344, 0.7177, 0.8289], ["O", 0.1325, 0.1307, 0.6821], ["Ca", 0.8166, 0.9983, 0.6639], ["Ca", 0.2164, 0.5591, 0.8587], ["O", 0.3769, 0.1722, 0.9633], ["O", 0.8386, 0.6886, 0.9659], ["N", 0.2318, 0.4726, 0.9102], ["O", 0.6646, 0.8035, 0.9676], ["Al", 0.5189, 0.3511, 0.9451], ["Al", 0.5588, 0.7959, 0.6992], ["N", 0.1562, 0.377, 0.7829], ["Al", 0.7088, 0.9392, 0.8787], ["Al", 0.9643, 0.3982, 0.706], ["O", 0.5353, 0.6638, 0.9239], ["N", 0.8919, 0.9563, 0.8613], ["Ca", 0.8408, 0.2887, 0.8799]]}, "definitions": "The barrier for holes is the channel's valence edge less the insulator's, and that for electrons is the insulator's conduction edge less the channel's. By our own rule, the glass's valence edge passes over one filled level for every 20 anions, which in oxides usually puts it 0.2 to 0.7 eV under the highest, and with nitrogen can put it further. Its conduction edge passes over up to as many empty levels that are spread over fewer than ten atoms.", "run_times": ["r²SCAN and HSE06 on the channel's crystal (8 atoms): 8 s on 16 vCPUs (Intel Xeon).", "melt, quench and vibrations of the glass with PET-MAD, 6 runs (122 atoms): 1,854 to 3,709 s each on 4 vCPUs (AMD EPYC).", "r²SCAN relaxation of the glass in the DFT code, 6 runs (122 atoms): 168 to 503 s each on 16 vCPUs (AMD EPYC, Intel Xeon).", "levels of the glass in the DFT code, once with HSE06 and twice with dielectric-dependent PBE0, 6 runs (122 atoms): 201 to 718 s each on 16 vCPUs (Intel Xeon).", "melt and quench of the insulator on the channel with PET-MAD, 10 runs (298 atoms): 1,309 to 1,564 s each on 16 vCPUs (AMD EPYC).", "r²SCAN relaxation of the stack in the DFT code, 10 runs (394 atoms): 174 to 1,010 s each on 16 vCPUs (AMD EPYC, Intel Xeon)."]}